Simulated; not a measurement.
{"film": "amorphous In–Ga–Zn oxide (In:Ga:Zn = 2:1:3)", "defect": "one H in an oxygen vacancy", "method": "Plane-wave PAW DFT in VASP 6.6.1, with the potentials In_d, Ga_d_GW, Zn, O and H, at 450 eV, in a periodic amorphous cell of about 72 metal atoms, made self-consistent at the one k-point (¼, ¼, ¼). Each run begins with a rough one in PBEsol, which in a charged cell gives a BRMIX warning, as it starts from neutral atoms. Every run is a single point at a structure that r²SCAN relaxed in our DFT code, in a cell that a learned potential had quenched. A defect's structure is a minimum from a search about one site. It needn't be the lowest there, nor its charge the stable one. The cell has one defect for about 100 O, and a uniform background cancels any charge. Its O are matched to the perfect film's by the least movement, which also names any vacant site, and a distance from the defect is from the nearest of that site and its H. r²SCAN and LAK are meta-GGAs, and HSE06 is a screened hybrid. A shift is a core electron's binding energy, as XPS sees it, less its element's mean in the perfect cell. An initial-state shift has no hole, and is that of the depth of r²SCAN's 1s level, for the metals too. A shift with the hole comes from the cost in total energy of taking an electron from one atom's O 1s, In 3d, Ga 2p or Zn 2p shell and out of the cell, while the valence electrons relax, without spin, and the atoms and the other core electrons are held. That cost less the 1s level's depth is set against its mean over eight O, or two atoms of that metal, drawn at random from the perfect cell, and the difference is added to the initial-state shift. A defect's cell is aligned with the perfect one on the levels of the half of the atoms that lie furthest from the defect. The atoms described are any hydroxyl's O, the nearest metal to any H on metal and, where electrons are trapped, the nearby metal or pair of metals whose spheres gain most s electrons in r²SCAN. Beside an H, those must also match the metals that hold the electrons in our DFT code. If that leaves no O or no metal, the most changed one is added, which is that within 4 Å whose 1s level the defect moves most, up or down. In, Ga and Zn count as bonded to O within 2.65, 2.35 and 2.5 Å, and to H within 2.45, 2.2 and 2.25, and H to O within 1.3.", "film's_making": "The film is modelled by 7 cubic, periodic and stoichiometric cells of 162 atoms, with no surface and no hydrogen of their own. A learned potential cooled each from a melt, at 10 K/ps from 1,900 to 700 K, at no pressure. 3 more of this film's cells were dropped for beginning to crystallise. r²SCAN relaxed the cells to zero pressure, though a cube keeps a shear stress of about 1 GPa, and aged them: it put a vacancy (neutral, and +2) or a proton at each O, or a hydride beside each metal atom, relaxed, undid that and relaxed again, and kept any form that was over 0.04 eV lower with no O–O or metal–metal bond. A wider search can still find lower ones. A sputtered or ALD film isn't made so, and its structure may differ.", "known_errors": "An initial-state shift can have the wrong sign beside a defect: in our first 450 or so defects, r²SCAN's hole added 0.4 to 1.0 eV at a hydroxyl, and took 0.3 to 1.0 eV from a metal with trapped electrons, 0.2 ± 0.1 from a hydride's metal and 0.1 ± 0.2 from an O beside a vacancy. Beside a charged defect that was alone, with no free carriers, the shifts would be roughly 0.2 eV higher for each positive charge and lower for each negative one, which can be 100% of them, and that isn't added. The few drawn atoms leave the zero of the shifts with a hole unsure by about 0.04 eV, or 8% of a shift of 0.5 eV. In five defects' cells, a cutoff of 600 eV or four k-points moved r²SCAN's shifts by at most 0.01 eV, or 2% of their mean size. Between gases, such shifts were within about 5% of those of PySCF with all electrons, though each metal had only two or three gases. No larger cell was tried, and no second code has repeated a film.", "lab_check": "Against hydroxyls' measured O 1s shifts in eight crystalline hydroxides and oxyhydroxides, r²SCAN's were 14% (0.16 eV) off on average, mostly too small, which passes our bar of 25%. LAK's and HSE06's were 12% off. In amorphous InGaZnO₄, ZnGa₂O₄ and ZnAl₂O₄, seven separations of O 1s from a metal's line, less the same in that metal's own oxide, were 92% (0.23 eV) off in r²SCAN, which misses that bar, though the sources themselves scatter by 0.1 to 0.3 eV. The shifts of metal–metal bonds in GaSe and InSe had the right sign and were 33% too small, but are too few for a test. No shift at a vacancy or a hydride was checked.", "series": "XPS shifts: single H atoms in oxygen vacancies in amorphous In–Ga–Zn oxide (In:Ga:Zn = 2:1:3)", "cell": {"name": "cell 7, site 72", "atoms_with_no_defect": "In24 Ga12 Zn36 O90", "side_Å": 12.76, "film's_density_g/cm³": 6.06}, "charge": "+1", "hydrogen_is": "H on metal", "metals_about_the_vacant_site_in_the_perfect_film": "InGaZn", "atoms_within_4_Å_of_the_defect_or_described_below,_by_their_numbers_in_this_cell,_xyz_in_Å": "the vacant site: -0.16 0.03 -0.28; H 161: 0.00 0.00 0.00; Zn 45: 1.26 -1.07 0.31; In 5: -0.51 0.38 1.85; O 89: -0.21 -0.60 -2.97; O 90: 1.31 1.72 1.74; O 106: -1.23 2.42 0.71; O 143: 1.03 -1.16 2.34; O 135: 0.62 -2.74 -0.41; O 147: -2.08 -1.11 1.60; O 81: -2.94 0.77 -0.89; In 2: -2.78 -1.35 -0.40; Zn 58: 0.71 -2.15 -2.26; Zn 38: -1.87 2.46 -1.19; O 78: 3.07 -0.51 -0.06; Ga 25: 0.50 3.07 0.73; O 130: 0.97 3.42 -1.00; Ga 31: 0.99 2.54 -2.71; In 19: 3.40 1.47 0.78; O 153: -0.83 2.67 -2.92; Zn 52: 3.21 0.18 -2.06; O 141: -2.71 -2.15 -2.32; O 145: -1.67 0.81 3.52; O 150: 2.38 -1.38 -2.99; O 152: 2.02 1.17 -3.41", "about_this_form": ["The film doesn't go back once this defect is undone, so its changes include a lasting rearrangement."], "atoms": [{"line": "O 1s of atom 89", "is": "the most changed O within 4 Å", "neighbours_(and_how_many_O_each_metal_has)": "Ga at 1.84 Å (5 O), Zn at 1.88 Å (4 O), Zn at 1.94 Å (4 O)", "from_the_defect_Å": 2.76, "in_the_perfect_film": "Ga at 1.90 Å (4 O), Ga at 1.91 Å (5 O), Zn at 1.93 Å (4 O), Zn at 2.03 Å (4 O)", "moved_from_there_Å": 0.19, "initial-state_shift_in_r²SCAN_eV": -0.89, "of_which_the_change_from_the_perfect_film_eV": -0.94, "shift_with_the_hole_eV": {"r²SCAN": -0.75, "LAK": -0.77, "HSE06": -0.8}}, {"line": "Zn 2p of atom 45", "is": "the nearest metal to an H on metal", "neighbours": "O at 1.92, 1.93 and 2.04 Å; H at 1.69 Å; nearest metal In at 2.76 Å", "from_the_defect_Å": 1.69, "in_the_perfect_film": "O at 1.92, 1.93, 2.00 and 2.00 Å; nearest metal Zn at 2.88 Å", "moved_from_there_Å": 0.14, "initial-state_shift_in_r²SCAN_eV": 0.41, "of_which_the_change_from_the_perfect_film_eV": 0.52, "shift_with_the_hole_eV": {"r²SCAN": 0.1, "LAK": 0.07, "HSE06": 0.09}}], "other_atoms_within_4_Å": {"columns": "the atom (and its neighbours), its distance from the defect in Å, its initial-state shift in r²SCAN, and the change in that from the perfect film, in eV", "rows": ["In 5 (5 O and 1 H, was 6 O) 1.96 0.32 0.26", "O 90 (In2GaZn) 2.78 0.29 -0.03", "O 106 (InGaZn2) 2.79 0.48 0.15", "O 143 (In2Zn2) 2.81 0.07 -0.09", "O 135 (GaZn2) 2.84 -0.13 -0.03", "O 147 (In4) 2.84 0.12 0.10", "O 81 (In2Zn2) 2.93 0.41 0.25", "In 2 (5 O) 2.96 0.09 0.06", "Zn 58 (4 O) 3.07 -0.35 -0.44", "Zn 38 (4 O) 3.10 0.64 0.65", "O 78 (InZn3) 3.11 0.09 -0.08", "Ga 25 (4 O) 3.20 0.05 0.26", "O 130 (Ga2Zn, was GaZn2) 3.64 0.42 0.64", "Ga 31 (4 O) 3.67 0.35 0.48", "In 19 (5 O) 3.78 -0.35 -0.13", "O 153 (In2GaZn, was InGaZn) 3.79 0.33 0.66", "Zn 52 (5 O) 3.81 -0.63 -0.05", "O 141 (InZn3) 3.92 0.03 -0.03", "O 145 (In2Zn) 3.97 -0.15 0.13", "O 150 (GaZn3) 3.98 -0.50 -0.19", "O 152 (Ga2Zn2) 3.98 -0.18 0.34"]}, "initial-state_shifts_in_r²SCAN_of_the_cell's_89_O": {"mean_change_from_the_perfect_film_of_the_14_within_4_Å_eV": 0.06, "greatest_eV": {"here": 0.87, "at_the_same_sites_in_the_perfect_film": 0.89}, "number_over_+0.8_eV": {"here": 1, "at_the_same_sites_in_the_perfect_film": 1}}, "rough_addition_to_the_shifts_beside_the_defect_if_it_were_alone,_with_no_background_or_free_carriers,_as_a_point_charge_in_the_film's_calculated_static_permittivity_eV": 0.18, "mean_seconds_for_one_hole_on_16_vCPUs,_with_the_last_two_starting_from_r²SCAN's_orbitals": {"the start in PBEsol": 247, "r²SCAN": 399, "LAK": 521, "HSE06": 2574}, "run_times": ["r²SCAN ground state, with core levels and field gradients, in VASP, 2 runs (162 atoms): 465 to 532 s each on 16 vCPUs (Intel Xeon).", "single points with a core hole in r²SCAN, then LAK, then HSE06, in VASP, 2 runs (162 atoms): 3,428 to 4,055 s each on 16 vCPUs (AMD EPYC).", "LAK ground state, with core levels and field gradients, in VASP (162 atoms): 1,093 s on 16 vCPUs (AMD EPYC).", "HSE06 ground state, with core levels and field gradients, in VASP (162 atoms): 3,692 s on 16 vCPUs (AMD EPYC)."]}